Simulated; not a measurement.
{"formula": "Y6Sb2AsTe3", "space_group": "C2/m", "property": "orbital make-up of the electronic states", "method": {"name": "r²SCAN+rVV10, with Löwdin's projections of the states", "program": "our DFT code", "known_error": "In our tests on 61 crystals, our DFT code and VASP agreed within 0.05 eV on a centre and 1 point on a share nine times in ten, but another choice of orbitals often changes a share by 10 to 60% of itself, and typically moves a centre by 0.1 eV, or by 0.3 for an early metal's d and 0.7 for a metal's p."}, "notes": ["Our DFT code projects the states on free atoms' orbitals, made orthogonal by Löwdin's method, and our own script averages over energy, so counts and shares are approximate.", "A shell's centre is the mean energy of the middle 80% of its filled states, over all its element's atoms, and its marks are the means around their 10% and 90% points. Its count includes its share of the bonds, so a formally empty shell has one too.", "Energies are from the Fermi level, and states are counted down to −17 eV. A shell may have gaps between its marks, so its centre is a mean and needn't be a level. Weight in a distant band can pull a mark far out, and the centre too.", "Densities of states are of both spins, and are converged to about 5%, except beside narrow peaks and in dips. Those at the Fermi level are averaged over about 0.1 eV, so beside a steep edge they take in its tail.", "The rest of the states lies in shells that aren't named, such as most elements' outer s, or in no orbital, as between the atoms. Most metals' empty p shells aren't projected on, so their neighbours' counts and shares take in part of that weight.", "The d shell of Y is wide enough to take in part of the neighbours' states, so its weight in the filled states and at the Fermi level can be too high.", "These states are calculated without spin–orbit coupling, which would split Sb 5p and Te 5p."], "values": {"filled_shells": {"Y 4d": {"electrons_per_atom": 2.1, "centre_eV": null, "lower_mark_eV": null, "upper_mark_eV": -0.4}, "Sb 5s": {"electrons_per_atom": 1.5, "centre_eV": -9.97, "lower_mark_eV": -10.3, "upper_mark_eV": -9.2}, "Sb 5p": {"electrons_per_atom": 3.9, "centre_eV": -3.03, "lower_mark_eV": -4.6, "upper_mark_eV": -2.1}, "As 4s": {"electrons_per_atom": 1.5, "centre_eV": -11.5, "lower_mark_eV": -11.6, "upper_mark_eV": -11.2}, "As 4p": {"electrons_per_atom": 3.9, "centre_eV": -3.43, "lower_mark_eV": -4.7, "upper_mark_eV": -2.6}, "Te 5s": {"electrons_per_atom": 1.6, "centre_eV": -12.59, "lower_mark_eV": -12.9, "upper_mark_eV": -12.1}, "Te 5p": {"electrons_per_atom": 4.6, "centre_eV": -4.24, "lower_mark_eV": -5.4, "upper_mark_eV": -2.9}}, "states_at_the_fermi_level_per_eV_per_atom": 0.34, "mean_states_per_eV_per_atom_in_ranges_from_the_fermi_level": {"−1.5 to 0 eV": 0.17, "−0.3 to 0 eV": 0.37, "0 to 0.3 eV": 0.33, "0 to 1.5 eV": 0.61}, "shares_at_the_fermi_level_percent": {"Y 4d": 84, "Te 5p": 5, "Sb 5p": 4, "As 4p": 1, "the rest": 5}, "states_at_the_fermi_level_per_eV_per_atom_of_its_element": {"Y 4d": 0.57, "Sb 5s": 0.004, "Sb 5p": 0.077, "As 4s": 0.003, "As 4p": 0.038, "Te 5s": 0.003, "Te 5p": 0.071}}, "structure": {"cell": {"a": 18.896, "b": 4.295, "c": 8.672, "beta": 103.69}, "sites": [["Y", "4i", 0.1543, 0, 0.0823], ["Y", "4i", 0.1676, 0, 0.5763], ["Y", "4i", 0.4991, 0, 0.7763], ["Sb", "4i", 0.3336, 0, 0.6679], ["As", "2a", 0, 0, 0], ["Te", "2c", 0, 0, 0.5], ["Te", "4i", 0.3303, 0, 0.1652]], "relaxed_in": "r²SCAN+rVV10", "starting_structure": "a calculated one from the Alexandria database"}, "ground_state": {"method": "r²SCAN+rVV10", "program": "our DFT code", "energy_above_hull_meV_per_atom": 10, "magnetic_order": "none"}, "notes_on_the_results": {"notes": ["Part of Y 4d lies far down, among the s bands, which pull its lower mark down to −8.7 eV, and can pull its centre too, which comes out at −3.31 eV, so neither is given as a value.", "Within 1.5 eV of the Fermi level the density of states, per eV and atom and averaged over about 0.1 eV, is highest (1.01) at the upper end of that range. Within 1.5 eV of the Fermi level it is lowest (0.019) at −1.35 eV."]}, "run_times": {"this_property": ["Our DFT code, r²SCAN+rVV10 single point with density of states (12 atoms, 405 k-points, 2,048-point k-mesh for the density of states): 2.3 min on 16 vCPUs (AMD EPYC)."]}}